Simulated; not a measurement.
{"formula": "Ba3CoTc2O9", "space_group": "C2/m", "property": "relaxed structure and formation energy", "method": {"name": "r²SCAN+U (U = 2.3 eV on Co)", "program": "dft", "known_error": "On oxides and halides with a U in our tests, it missed measured formation enthalpies by 0.03 eV per atom and volumes by 1% on average. Its competing phases and elements may have used any of our builds. Put on one zero, their energies agreed within 0.13 meV per atom in nine of ten, but about one magnetic run in fifty ended in another state."}, "notes": ["A learned potential took the relaxation's first steps, and DFT finished it. No distortion of lower symmetry was looked for, except any that an order of spins or orbitals brings, so the crystal may be unstable against one.", "The hull is built from a list of measured and predicted phases of these elements, in the same method. Most of those were relaxed by a learned potential and then loosely by DFT, which in a few left the potential's cell as it was.", "The energies of the metals with a U, and of O₂, F₂ and Cl₂, each have a shift that is fitted to measured formation enthalpies.", "The density takes Tc's mass number as 98.", "A label such as Ba1 counts that element's sites, in the structure's order.", "The formation energy is relative to bcc Ba, Co's fitted energy, hcp Tc and O₂'s fitted energy.", "Our list of phases has no other structure of this formula, so none was compared.", "Technetium has no stable isotope, so this crystal is radioactive.", "r²SCAN+U can choose the wrong magnetic order, or give one to a crystal that really has none.", "With a U, an order of the d orbitals can distort a crystal far more than it really does."], "caution": "Some of these results are doubtful; see the notes after them.", "structure": {"cell": {"a": 9.783, "b": 5.757, "c": 7.002, "beta": 91.28}, "sites": [["Ba", "2a", 0, 0, 0], ["Ba", "4i", 0.3317, 0, 0.3402], ["Co", "2c", 0, 0, 0.5], ["Tc", "4i", 0.3347, 0, 0.8329], ["O", "2b", 0, 0.5, 0], ["O", "4e", 0.25, 0.25, 0], ["O", "4i", 0.174, 0, 0.6792], ["O", "8j", 0.0854, 0.2604, 0.3238]], "relaxed_in": "r²SCAN+U (U = 2.3 eV on Co)", "before_relaxation": {"source": "a calculated one from the Alexandria database", "space_group": "P-3m1", "cell": {"a": 5.748, "c": 7.078}, "sites": [["Ba", "1a", 0, 0, 0], ["Ba", "2d", "1/3", "2/3", 0.3447], ["Co", "1b", 0, 0, 0.5], ["Tc", "2d", "1/3", "2/3", 0.8378], ["O", "3e", 0.5, 0, 0], ["O", "6i", 0.173, 0.827, 0.6784]]}}, "values": {"formation_energy_eV_per_atom": -2.388, "energy_above_hull_meV_per_atom": 1, "band_gap_eV": 0.0, "states_at_fermi_level_per_eV_per_atom": 0.16, "unenhanced_sommerfeld_coefficient_mJ_per_K2_per_mol_of_atoms": 0.38, "density_g_per_cm3": 6.83, "volume_Å3_per_atom": 13.14, "magnetic_order": "antiferromagnetic", "kind_of_order_is_decided_in_this_method": true, "net_moment_μB_per_formula_unit": 0.0, "dimensions_of_bonding": 3, "is_polar": false, "nearest_neighbours_Å": {"Tc–O": 1.89, "Co–O": 2.09, "Ba–O": 2.83}, "neighbours": {"Ba1 and Ba2": "12 O at 2.83 to 2.93 Å [BaO₁₂ cuboctahedron]", "Co": "6 O (2 at 2.09 and 4 at 2.12 Å) [CoO₆ octahedron]", "Tc": "6 O at 1.89 to 2.04 Å [TcO₆ octahedron]", "O1 and O2": "2 Tc at 1.97 to 2.04 Å (180° apart) and 4 Ba at 2.84 to 2.93 Å", "O3 and O4": "1 Tc at 1.89 to 1.94 Å, 1 Co at 2.09 to 2.12 Å (Tc–O–Co 178 to 179°) and 4 Ba at 2.83 to 2.88 Å"}, "shortest_distances_of_other_pairs_Å": {"Ba–Tc": 3.45, "Ba–Co": 3.46, "Ba–Ba": 3.94, "Tc–Tc": 3.95, "Co–Tc": 3.98}, "lowest_mixture_of_other_formulas": [{"formula": "Ba2CoTcO6", "space_group": "Fm-3m", "share_of_atoms": 0.667, "formation_energy_eV_per_atom": -2.33, "structure_is_from": "our own calculations"}, {"formula": "BaTcO3", "space_group": "P6_3/mmc", "share_of_atoms": 0.333, "formation_energy_eV_per_atom": -2.505, "structure_is_from": "the Materials Project"}], "energy_above_that_mixture_meV_per_atom": 1}, "notes_on_the_results": {"notes": ["The states at the Fermi level are averaged over about 0.1 eV. Its bands overlap so little that this average may be what gives it most of them, so they and the Sommerfeld coefficient are only rough.", "The crystal's relaxation began in space group P-3m1 with 15 atoms in the primitive cell, and didn't keep that symmetry.", "Through its 12 O, Ba1 shares faces with 6 Ba, 2 Co and 6 Tc, and corners with 12 Ba. Through its 12 O, Ba2 shares faces with 6 Ba, 3 Co and 5 Tc, and corners with 12 Ba. Through its 6 O, Co shares faces with 8 Ba, and corners with 6 Tc. Through its 6 O, Tc shares faces with 8 Ba, and corners with 3 Co and 3 Tc (Tc–O–Tc 180°).", "Against the structure on which the magnetic orders were first compared, the lowest one's relaxation strains the crystal by up to 1.8%.", "Occupations of the d shells' natural orbitals, out of 1 for each spin, with U = 2.3 eV on Co: Co, majority 1.00 × 3, 0.99 × 2 and minority 0.98, 0.97, 0.11 × 2, 0.06.", "The electrons with a U may settle in several states, and this is the lowest that a search found in this cell. The orbitals with a U have less symmetry than the starting structure, and the atoms were free to follow.", "Any gap is under 0.05 eV, as the valence and conduction bands touch or nearly do. They are at most 0.01 eV apart.", "The crystal comes out as a metal with its U, which suits insulators: a U favours moments, and an order of charges or orbitals that would open a gap can be missed."]}, "run_times": {"relaxation_and_ground_state": ["The learned potential PET-OMat, first guess at the structure, which DFT may not use (15 atoms): 7 s on 4 vCPUs (AMD EPYC).", "r²SCAN+U single point, 2 runs (15 atoms, 4×4×4 k-mesh, spin-polarised): 37 s to 7.1 min each on 4 vCPUs (Intel Xeon).", "r²SCAN+U search for the lowest filling of the orbitals, 3 runs (spin-polarised, light settings): from 47 s (30 atoms, 8 k-points) to 2.0 min (15 atoms, 18 k-points) on 4 vCPUs (Intel Xeon), summing to 4.7 min.", "r²SCAN+U single point, 6 runs (15 atoms): from 17 s to 40 s (both of those: 4×4×4 k-mesh, spin-polarised) on 4 vCPUs (Intel Xeon), summing to 2.8 min.", "r²SCAN+U single point, 14 runs (spin-polarised, light settings): from 8 s (30 atoms, 18 k-points) to 1.9 min (30 atoms, 72 k-points) on 16 vCPUs, summing to 6.7 min.", "r²SCAN+U relaxation, 8 runs (spin-polarised): from 34 s (15 atoms, 480 k-points, 2 steps) to 5.5 min (30 atoms, 240 k-points, 2 steps) on 16 vCPUs, summing to 16 min.", "r²SCAN+U single point with band energies, 3 runs (30 atoms, 240 k-points, spin-polarised): from 95 s (bands at 44 k-points) to 3.2 min (bands at 331 k-points) on 16 vCPUs (Intel Xeon), summing to 7.3 min.", "Together these used 9.0 vCPU-hours."]}}